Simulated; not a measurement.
{"formula": "K2Pb(OH)6", "space_group": "R-3", "property": "dielectric response", "method": {"name": "r²SCAN perturbation theory, at 0 K", "program": "dft", "known_error": "In our tests of r²SCAN on salts of Pb or Bi, without spin–orbit coupling, the static permittivity was typically 17% from the measured one and up to 68% (12 crystals), and no electronic permittivity under 10 was compared with a measurement, but no tested crystal was molecular or hydrogen-bonded."}, "notes": ["Harmonic stretches of bonds to H lie several per cent above the real ones.", "Any group that turns in the real crystal, and would add to the static permittivity, is held here in one orientation.", "The indices and the reflectance, at normal incidence, hold well below the gap and above the vibrations, and the polarisability is by Clausius and Mossotti's relation. A single permittivity is a mean over directions, and the single index and the reflectance follow from the mean electronic permittivity. The principal indices are listed lowest first, and the birefringence is their spread.", "Tensors have x along a and y in the plane of a and b, and a Born tensor is that of the atom at its site's listed position, with a row for each direction of the field.", "The listed frequencies are harmonic, at Γ and transverse, with each degenerate set given once. Stability away from Γ wasn't calculated.", "The remaining notes are on the crystal's structure and ground state.", "The gap in r²SCAN is typically 20 to 30% too narrow, by our tests."], "values": {"static_permittivity": 7.26, "electronic_permittivity": 2.91, "ionic_permittivity": 4.36, "refractive_index": 1.7, "principal_refractive_indices": [1.689, 1.689, 1.735], "birefringence": 0.046, "reflectance_below_the_gap": 0.068, "electronic_polarisability_Å3_per_formula_unit": 15.2, "static_permittivity_tensor": [[6.97, 0, 0], [0, 6.97, 0], [0, 0, 7.85]], "electronic_permittivity_tensor": [[2.85, 0, 0], [0, 2.85, 0], [0, 0, 3.01]], "born_charges_e": [{"site": "K", "mean": 1.18, "tensor": [[1.19, 0.01, 0], [-0.01, 1.19, 0], [0, 0, 1.16]]}, {"site": "Pb", "mean": 3.67, "tensor": [[3.47, 0.04, 0], [-0.04, 3.47, 0], [0, 0, 4.05]]}, {"site": "O", "mean": -1.55, "tensor": [[-1.45, -0.04, 0.36], [-0.16, -1.49, 0.27], [0.41, 0.18, -1.7]]}, {"site": "H", "mean": 0.54, "tensor": [[0.59, -0.34, -0.32], [-0.19, 0.4, 0.23], [-0.31, 0.36, 0.64]]}], "infrared_active_frequencies_cm-1": [97, 115, 168, 196, 227, 282, 405, 451, 744, 857, 1009, 1042, 3425, 3468], "permittivity_that_each_adds": [1.19, 0.09, 0.3, 1.22, 0.81, 0.0, 0.22, 0.32, 0.05, 0.0, 0.06, 0.04, 0.04, 0.03], "other_optical_frequencies_cm-1": [98, 115, 143, 167, 243, 269, 368, 478, 706, 823, 1001, 1098, 3407, 3446], "highest_polar_longitudinal_frequency_cm-1": 3521}, "structure": {"cell": {"a": 6.641, "c": 12.839}, "sites": [["K", "6c", 0, 0, 0.2875], ["Pb", "3a", 0, 0, 0], ["O", "18f", 0.0293, 0.4472, 0.762], ["H", "18f", 0.0018, 0.449, 0.1953]], "relaxed_in": "r²SCAN", "starting_structure": "a calculated one from the Materials Project"}, "ground_state": {"method": "r²SCAN", "program": "dft", "energy_above_hull_meV_per_atom": 0, "magnetic_order": "none"}, "notes_on_the_results": {"notes": ["Of the 4.36 that the ions add to the mean permittivity, 1.22 comes from the vibration at 196 cm⁻¹ (kinetic energy 82% O and 10% K), 1.19 from that at 97 cm⁻¹ (67% K, 18% O and 14% Pb) and 0.81 from that at 227 cm⁻¹ (71% O and 22% Pb). The polar vibrations' mean frequency, weighted by what each adds and taken over inverse squares, is 150 cm⁻¹.", "The lowest optical vibration's kinetic energy is 67% K, 18% O and 14% Pb, and the highest one's 94% H.", "The structure's symmetry forbids piezoelectricity."]}, "run_times": {"this_property": ["r²SCAN DFPT Γ-point phonons, permittivity and Born charges with their ground state (15 atoms, 80 k-points, further k-points of its own for the field's response): 22 s on 16 vCPUs (AMD EPYC)."]}}